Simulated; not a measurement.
{"formula": "SrF2", "space_group": "Fm-3m", "property": "relaxed structure and formation energy", "method": {"name": "r²SCAN", "program": "dft", "known_error": "On oxides and halides in our tests, it missed measured formation enthalpies by 0.07 eV per atom and volumes by 1% on average. Its competing phases and elements may have used one too. Put on one zero, their energies agreed within 0.13 meV per atom in nine of ten, but about one magnetic run in fifty ended in another state."}, "notes": ["A learned potential took the relaxation's first steps, and DFT finished it. No distortion of lower symmetry was looked for, except any that an order of spins or orbitals brings, so the crystal may be unstable against one.", "The hull is built from a list of measured and predicted phases of these elements, in the same method. Most of those were relaxed by a learned potential and then loosely by DFT, which in a few left the potential's cell as it was.", "The formation energy is relative to fcc Sr (ferromagnetic in r²SCAN, unlike the real metal; the moments lower that metal by about 8 meV per Sr atom) and F₂ molecules.", "The gap of a halide in r²SCAN is typically 25 to 35% too narrow, by our tests."], "values": {"formation_energy_eV_per_atom": -4.24, "energy_above_hull_meV_per_atom": 0, "cohesive_energy_eV_per_atom": 5.42, "band_gap_eV": 7.6, "gap_is_direct": false, "least_direct_gap_eV": 7.7, "density_g_per_cm3": 4.3, "volume_Å3_per_atom": 16.18, "magnetic_order": "none", "dimensions_of_bonding": 3, "is_polar": false, "nearest_neighbours_Å": {"Sr–F": 2.51}, "neighbours": {"Sr": "8 F at 2.51 Å [SrF₈ cube]", "F": "4 Sr at 2.51 Å"}, "lowest_mixture_of_other_formulas": [{"formula": "Sr2F5", "space_group": "Ibam", "share_of_atoms": 0.933, "formation_energy_eV_per_atom": -3.609, "structure_is_from": "Alexandria"}, {"formula": "Sr", "share_of_atoms": 0.067}], "energy_above_that_mixture_meV_per_atom": -872}, "measured": ["Measured at an unlisted temperature: a = 5.800 Å (Wyckoff, Crystal Structures, volume 1, 1963; COD 9009043). The relaxed volume is 0.5% smaller.", "The measured enthalpy of formation is −4.209 eV per atom, at 298 K, from the enthalpy of precipitation, taken here to be of the form with space group Fm-3m (Finch et al., Canadian Journal of Chemistry, 1968).", "The measured bulk modulus is 71.4 GPa, at 298 K, by ultrasonic pulse superposition, on a single crystal (Jones, thesis, 1976).", "The measured isotropic shear modulus is 35 GPa, at 298 K, by ultrasonic pulse superposition, on a single crystal (Jones, thesis, 1976).", "The measured isotropic Young's modulus is 90 GPa (quoted by Sanghera et al., Materials, 2012).", "The measured hardness is 1.68 GPa, a Vickers hardness, under a 50 g load, by indentation, on a single crystal (Newberg et al., NTIS Report AD-A023 460, 1976).", "The measured Debye temperature is 380 K, from the elastic constants, on a single crystal (Gerlich, Physical Review, 1964).", "The measured melting point is 1750 K (quoted by Shang et al., arXiv:2505.10692, 2025).", "The measured heat capacity is 23.33 J/(K·mol of atoms), at 298.15 K (quoted by the CRC Handbook of Chemistry and Physics, 2000).", "The measured standard entropy is 27.37 J/(K·mol of atoms), at 298.15 K (quoted by the CRC Handbook of Chemistry and Physics, 2000).", "The measured thermal conductivity of the lattice is 9.3 W/(m K), at 300 K, on a crystal (quoted by Karimov et al., 2019).", "The measured static permittivity is 6.46, at 300 K, by the method of substitution, on single crystals (Andeen et al., Journal of Applied Physics, 1971).", "The measured electronic permittivity is 2.07, on a single crystal (quoted by Rodnyi, Physics of the Solid State, 2024).", "The measured refractive index is 1.435, on a powder (Swanson et al., NBS Circular 539, 1955).", "The measured Stokes shift of dilute Ce³⁺ in this crystal is 0.15 eV (assessed by Dorenbos, Journal of Materials Chemistry C, 2023).", "The measured elastic constants are C₁₁ = 124.8 GPa and C₄₄ = 31.9 GPa, at 298 K, by ultrasonic pulse superposition, on a single crystal (Jones, thesis, 1976).", "The measured elastic constant C₁₂ is 44.6 GPa, at room temperature, on a single crystal (quoted by Yousefpour and Bhattacharya, arXiv:2612.09144, 2026).", "A measured enthalpy of formation is usually for about 298 K, and from the elements in their standard states. It includes zero-point motion and the heat that the compound and its elements take up from 0 K, which a calculated formation energy leaves out.", "A measured gap includes the effects of vibrations and of spin–orbit coupling, which usually narrow it, and an optical one is lower again by the exciton's binding. Where the gap is indirect, a value that isn't said to be direct or indirect may be the lowest direct gap.", "Measured: cohesive energy 5.3 eV per atom.", "Measured: density 4.24 g/cm³ (theoretical full density).", "Measured: density 4.24 g/cm³ (fluorite).", "Measured: density 4.28 g/cm³ (single crystal).", "Measured: formation enthalpy -1217 kJ/mol (fluorite).", "Measured: formation enthalpy -1216.3 kJ/mol (298 K).", "Measured: formation enthalpy -1216.3 kJ/mol, or -4.202 eV/atom (298 K).", "Measured: volume 16.26 Å³/atom (diffraction).", "Measured: volume 15.54 Å³/atom (diffraction)."], "structure": {"cell": {"a": 5.791}, "sites": [["Sr", "4a", 0, 0, 0], ["F", "8c", 0.25, 0.25, 0.25]], "relaxed_in": "r²SCAN", "before_relaxation": {"source": "a measured one from the Crystallography Open Database", "space_group": "Fm-3m", "cell": {"a": 5.8}, "sites": [["Sr", "4a", 0, 0, 0], ["F", "8c", 0.25, 0.25, 0.25]]}}, "notes_on_the_results": {"notes": ["Through its 8 F, Sr shares edges with 12 Sr.", "Another structure of this formula, one from the Materials Project in space group Pnma, lies 27 meV per atom above the crystal.", "The relaxed crystal is itself among the listed phases, one from the Materials Project, and the Materials Project or the COD lists a sample in its space group.", "No moments survive from a start with parallel spins.", "The band gap is indirect, from X to Γ. The least direct gap lies at Γ."]}, "run_times": {"relaxation_and_ground_state": ["r²SCAN single point, 2 runs (3 atoms): 4 s (9×9×9 k-mesh) and 5 s (6×6×6 k-mesh, spin-polarised) on 4 vCPUs (AMD EPYC).", "r²SCAN relaxation (3 atoms, 6×6×6 k-mesh, 5 steps): 4 s on 4 vCPUs (AMD EPYC).", "r²SCAN single point with band energies, 2 runs (3 atoms, 6×6×6 k-mesh): 4 s (bands at 46 k-points) and 4 s (bands at 6 k-points) on 4 vCPUs (AMD EPYC).", "Together these used 84 vCPU-seconds."]}}